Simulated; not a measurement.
{"step": "P(CH3)3* → P(CH3)2* + CH3*", "face": "Cu(111)", "about": "Part of a network of reactions for the thermal atomic layer deposition of Cu on itself. The slab was cut from the crystal at rev-vdW-DF2's lattice (a = 3.608 Å), and is 6.2 Å thick, with its lowest 50% of atoms held. In rev-vdW-DF2's tests of this slab with Cl, CO and an adatom, a finer k-mesh than the energies' moved an energy of adsorption by up to 0.02 eV (1.4%), a wider cell (where the site was the same) by 0.03 eV (2.2%), and more held layers by 0.04 eV (3.0%), where the percentages are of those energies' mean size.", "method": "Plane-wave PAW DFT in our DFT code. rev-vdW-DF2 made the structures and vibrations, from starts that learned potentials proposed, and r²SCAN+rVV10, optB88-vdW and RPBE are single points on those structures. optB88-vdW is close kin to rev-vdW-DF2, so their agreement shows little, and RPBE has no dispersion, so it binds large fragments too weakly. A star marks what is adsorbed. Each fragment is alone in its cell on a clean face, where a film that grows is crowded and rough. Energies are electronic, with no zero-point energy unless they say so. The slab is Cu64, with its lowest 32 atoms held, in a cell of 0.90 nm² by 22.5 Å, with a dipole correction. Its k-mesh is 2×2 shifted for structures and 4×4 shifted for energies, which are extrapolated from a Gaussian smearing of 0.2 eV. Each energy had a search for lower electronic states. rev-vdW-DF2's also tested for a magnet, and the other methods have spin only where it found one. Wavenumbers are with the slab held still, so by the reduced mass the stretch of a bond to one of its atoms is too low, by up to about half where that atom is much the lighter. Reactants and products are each at their lowest found, and apart, from runs that aren't among those timed here. Free molecules and solids were relaxed in rev-vdW-DF2 too, in cells and meshes of their own, and each method has one cutoff for them and the slab. Atoms count as bonded within 1.22 times the sum of their covalent radii plus 0.1 Å, and hollows of different stacking aren't told apart.", "search": "The learned potential PET-MAD began 18 scans and 40 guesses with the bonds half made, and refined the lowest, which it also tried at 24 other places. Another learned potential climbed from 32 copies of the lowest tops. DFT tried 1 of the lowest paths, and a lower one may exist. Moves between sites and conformers are taken to be faster than the step. One calculator jumped between all these structures, which is the likely cause of any warning on its trajectory's energy.", "known_errors": ["Against 15 barriers of small molecules on Ru, Rh, Ir and NiAl, derived from measurements (three are those of functionals that match molecular beams, one of them RPBE), the mean absolute error was 0.41 eV (46% of the mean size) in rev-vdW-DF2, 0.50 (55%) in r²SCAN+rVV10, 0.35 (39%) in optB88-vdW and 0.16 (18%) in RPBE. On average rev-vdW-DF2 put the 7 from the gas 0.56 eV (77%) too low, the 5 splittings on the surface 0.29 eV (31%) too low and the 3 recombinations 0.28 eV (22%) too high. In rev-vdW-DF2, 29 differences between them of over 0.2 eV (0.87 on average) were 58% off, and 86% had the right sign. So rev-vdW-DF2 missed our pass mark (0.2 eV and 25%, with differences under 50% off and 85% right in sign). RPBE met it. Trends between faces are barely tested. No measured case had a halogen, a precursor or a large ligand, or was on Mo or a silicide.", "A random 162 steps were searched again on PET-MAD alone, about three times as hard and from another seed. In rev-vdW-DF2 its top was over 0.1 eV lower (about 14% of a typical barrier) in 24, and that much higher in 11. Only 10 of the lower ones were converged saddles that lead to the products, and those were at most 0.5 eV lower.", "As a test of the program alone, VASP made r²SCAN+rVV10 single points on the same structures for 1099 steps of smaller fragments without spin. Its barriers differed from our DFT code's by a mean 0.004 eV (0.6% of their mean size), and by at most 0.03."], "outcome": "The top is a saddle that was converged on DFT's forces, with a negative curvature along its mode. DFT relaxations from its two sides gave the structures before and after it. Those could stop at 0.05 eV/Å, so either may be a shelf and no true minimum.", "top_above_the_reactants_eV": {"rev-vdW-DF2": 1.66, "r²SCAN+rVV10": 1.66, "optB88-vdW": 1.71, "RPBE": 1.84, "range": "0.18 eV, 10% of their mean size (0.05 eV without RPBE)"}, "top_above_the_free_molecule_eV": {"rev-vdW-DF2": 0.2, "r²SCAN+rVV10": -0.11, "optB88-vdW": 0.2, "RPBE": 1.35, "range": "1.46 eV, 314% of their mean size (0.31 eV without RPBE)", "signs": "differ"}, "reaction_energy_eV": {"rev-vdW-DF2": 0.85, "r²SCAN+rVV10": 0.63, "optB88-vdW": 0.95, "RPBE": 1.01, "range": "0.38 eV, 44% of their mean size (0.32 eV without RPBE)", "signs": "agree"}, "rates": {"about": "By transition-state theory, at kT/h over the highest in free energy of the top and the two sides, with no tunnelling, diffusion or count of equivalent paths. Where two fragments meet, a constant is per site, and is to be multiplied by both coverages. The adsorbate's atoms vibrate harmonically on a rigid slab, with imaginary modes and those under 50 cm⁻¹ raised to that, which understates the entropy of what is loosely bound.", "°C": [200, 300, 400], "forward": {"rev-vdW-DF2_zero_point_change_to_the_top_eV": -0.08, "rev-vdW-DF2_prefactor_over_the_top_at_300_°C_per_s": "3.5e+12", "log10_rate_constant_per_s": {"rev-vdW-DF2": [-4.4, -1.4, 0.7], "r²SCAN+rVV10": [-4.4, -1.4, 0.8], "optB88-vdW": [-4.9, -1.8, 0.4], "RPBE": [-6.2, -2.9, -0.5], "range": [1.8, 1.5, 1.3], "range_without_RPBE": [0.5, 0.4, 0.4]}}, "backward": {"rev-vdW-DF2_zero_point_change_to_the_top_eV": 0.03, "rev-vdW-DF2_prefactor_over_the_top_at_300_°C_per_s": "2.4e+12", "log10_rate_constant_per_s": {"rev-vdW-DF2": [3.4, 5.0, 6.1], "r²SCAN+rVV10": [1.1, 3.1, 4.4], "optB88-vdW": [3.9, 5.4, 6.4], "RPBE": [3.3, 4.9, 6.0], "range": [2.8, 2.3, 2.0], "range_without_RPBE": [2.8, 2.3, 2.0]}}, "from_the_gas": {"about": "Of an ideal gas that is trapped at every collision, and then either leaves or takes this step, on 15 sites a nm².", "collisions_per_site_and_s_at_10_Pa": [9300.0, 8400.0, 7800.0], "log10_chance_per_collision": {"rev-vdW-DF2": [-6.1, -5.6, -5.2], "r²SCAN+rVV10": [-2.8, -2.9, -2.9], "optB88-vdW": [-6.1, -5.6, -5.2], "RPBE": [-18.4, -15.7, -13.8], "range": [15.6, 12.8, 10.9], "range_without_RPBE": [3.3, 2.7, 2.3]}}}, "in_rev-vdW-DF2": {"apart": {"P(CH3)3*": "P to 1 Cu", "CH3*": "C to 3 Cu", "P(CH3)2*": "P to 2 Cu"}, "along_the_path": {"before": {"eV_against_the_top_on_the_structures_mesh": -1.69, "parting_C1–P5_Å": 1.83, "bonded": "P to 1 Cu"}, "top": {"eV_against_the_top_on_the_structures_mesh": 0.0, "parting_C1–P5_Å": 2.58, "bonded": "C to 1 Cu; P to 2 Cu"}, "after": {"eV_against_the_top_on_the_structures_mesh": -0.78, "parting_C1–P5_Å": 5.15, "bonded": "C to 3 Cu; P to 2 Cu"}}, "at_the_top": {"bonds_to_the_slab_Å": {"C1–Cu(s)": [2.11], "P5–Cu(s)": [2.19, 2.25]}, "own_bonds_Å": {"P5–C6": 1.84, "P5–C10": 1.84}, "bader_charge_e": -0.02, "bader_charges_e": {"C1": -0.23, "P5": 0.96, "C6": -0.5, "C10": -0.5}, "work_function_eV": {"clean": 5.02, "with_it": 3.81}, "d_band_centre_of_the_bonded_atoms_when_clean_eV": -2.44, "largest_move_of_a_slab_atom_Å": 0.5, "wavenumbers_cm-1": "226i 50 84 119 133 149 161 178 203 225 255 313 343 616 658 683 697 808 823 845 930 1113 1252 1267 1362 1387 1390 1392 1399 1410 2887 2928 2929 3002 3014 3015 3017 3020 3071", "structure_Å": "C1 0.00 0.00 2.42; H2 -0.01 1.05 2.72; H3 1.03 -0.30 2.15; H4 -0.32 -0.66 3.24; P5 -2.53 -0.24 1.98; C6 -2.74 1.15 3.16; H7 -3.79 1.16 3.48; H8 -2.09 1.03 4.04; H9 -2.52 2.10 2.66; C10 -2.66 -1.69 3.11; H11 -2.14 -1.51 4.06; H12 -3.73 -1.86 3.31; H13 -2.26 -2.59 2.62; Cu(s) -0.83 -0.17 0.49; Cu(s) -3.53 -0.19 0.03"}}, "notes": ["No barrier was sought between the gas and its adsorbed state."], "run_times": ["a search for a fragment's poses with the learned potential PET-MAD (77 atoms): 855 s on 16 vCPUs (Intel Xeon).", "a search for a step's saddles with the learned potential PET-MAD (77 atoms): 1,103 s on 16 vCPUs (AMD EPYC).", "rev-vdW-DF2 search for a saddle and its ends in our DFT code, with the learned potential PET-MAD choosing the steps (77 atoms): 555 s on 16 vCPUs (AMD EPYC).", "rev-vdW-DF2 relaxation of a slab in our DFT code (64 atoms): 33 s on 16 vCPUs (AMD EPYC).", "rev-vdW-DF2 single point on a slab in our DFT code, with a search for lower electronic states, 3 runs (64 to 77 atoms): 61 to 422 s each on 16 vCPUs (AMD EPYC, Intel Xeon).", "r²SCAN+rVV10 single point on a slab in our DFT code, with a search for lower electronic states, 2 runs (64 to 77 atoms): 156 to 215 s each on 16 vCPUs (AMD EPYC).", "optB88-vdW single point on a slab in our DFT code, with a search for lower electronic states, 2 runs (64 to 77 atoms): 51 to 119 s each on 16 vCPUs (AMD EPYC, Intel Xeon).", "RPBE single point on a slab in our DFT code, with a search for lower electronic states, 2 runs (64 to 77 atoms): 42 to 56 s each on 16 vCPUs (AMD EPYC).", "searches for saddles and their ends with a learned potential, and not DFT (77 atoms): 18 s on one shared H100.", "rev-vdW-DF2 force constants of an adsorbate by finite differences in our DFT code, 3 runs (77 atoms): 307 to 1,326 s each on 16 vCPUs (AMD EPYC, Intel Xeon)."]}